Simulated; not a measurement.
{"formula": "La2Au4AlSi3", "space_group": "P-4m2", "property": "optical response and colour of a metal", "method": {"name": "r²SCAN", "program": "dft", "known_error": "In our tests on 21 metals, its reflectance near 633 nm missed the measured one by 4 percentage points in the median, but by 19 to 28 in copper, TiN and AuAl₂, and in an earlier test by 38 in VN."}, "notes": ["The spectrum is that of independent particles, without local fields or spin–orbit coupling. The free electrons' damping isn't calculated, but taken as 0.1 eV. The transitions between bands are smeared by 0.1 eV, and their lifetimes, which would smooth peaks and dips, are left out.", "A reflectance is a flat surface's at normal incidence, and the colour is that of its mirror reflection in daylight. They and ε are means over polarisations. The film is free-standing and has that mean ε, and the sunlight is AM1.5G. The sphere is far smaller than the wavelength, and a value for a range is a mean over photon energy.", "r²SCAN puts the filled d bands of Au too high, so any transitions from them begin too low, in a true metal by some tenths of an eV. r²SCAN misplaces the f levels of La, so the transitions from or to them are unreliable.", "The lowest plasmon is taken as the first energy at which ε₁ rises through zero with an ε₂ under 2, or under 5 if that zero is sharp. The strongest peak of energy loss can lie far higher. Over 8 eV ε₁ often grazes zero, so the plasmon can be many eV wide, and another zero could have counted. Its energy hasn't been tested against measurement."], "structure": {"cell": {"a": 4.354, "c": 10.455}, "sites": [["La", "2g", 0, 0.5, 0.2445], ["Au", "1a", 0, 0, 0], ["Au", "1b", 0.5, 0.5, 0], ["Au", "2g", 0, 0.5, 0.6287], ["Al", "1c", 0.5, 0.5, 0.5], ["Si", "1d", 0, 0, 0.5], ["Si", "2g", 0, 0.5, 0.867]], "relaxed_in": "r²SCAN", "starting_structure": "a calculated one from the Alexandria database"}, "values": {"unscreened_plasma_energy_of_free_electrons_eV": 4.6, "least_unscreened_plasma_energy_over_polarisations_eV": 3.65, "polarisation_of_plasmon_and_onset": "across c", "lowest_plasmon_eV": 13.35, "interband_onset_eV": null, "reflectance_percent": {"450 nm": 52, "550 nm": 51, "633 nm": 48, "650 nm": 48}, "permittivity_at_633_nm": {"ε1": 5.9, "ε2": 18}, "interband_ε2": {"0.5 eV": 44, "0.75 eV": 25, "1 eV": 21, "1.25 eV": 14, "1.5 eV": 13, "2 eV": 18, "3 eV": 13, "5 eV": 7.8}, "colour_CIELAB": {"L*": 76, "a*": -2, "b*": -2, "C*": 2}, "sunlight_absorbed_by_an_opaque_piece_percent": 46, "daylight_through_a_10_nm_film_percent": 23, "width_of_hyperbolic_range_eV": 0.0, "absorption_of_a_small_sphere_in_water_um2_per_um3": {"400 to 700 nm": 14, "700 to 1350 nm": 7.8}, "mean_interband_ε2_from_800_to_2500_nm": 21}, "ground_state": {"method": "r²SCAN", "program": "dft", "energy_above_hull_meV_per_atom": 10, "magnetic_order": "none"}, "notes_on_the_results": {"notes": ["The free electrons' plasma energy is 4.60 eV (5.0 across c and 3.6 along c). The plasmon is given for light polarised across c, where the crystal conducts best. That polarisation's ε₁ first rises through zero at 1.41 eV, but with an ε₂ of 13 that is too damped to count as a plasmon. The lowest zero that is sharp, or has little loss, is the plasmon at 13.35 eV.", "Up to 8 eV, the mean ε₂ of the transitions between bands has a local peak of 19 at 2.3 eV. For light polarised across c, the ε₂ of the transitions between bands is already over 1 at 0.3 eV, the lowest energy that is looked at, so no onset is given. A clear window, in which it stays under 1 just above the plasmon, is looked for only where the plasmon lies under 5 eV.", "Between 0.5 and 5 eV, a small sphere of it in water absorbs with its most prominent peak at 1.41 eV, where its cross-section for each volume is 10 μm² per μm³ and ε is 0.06 + 13i. By 5 eV that cross-section has risen further, to 63. The sphere's plasmon needs ε₁ near −3.5 and a small ε₂.", "From 2.52 eV to 3.61 eV, ε₁ is negative for one polarisation and positive for another, and that is the widest of several such stretches. But to count as hyperbolic it has to be larger in size than ε₂ in both, and no such range is 0.05 eV wide. Within that stretch it comes nearest at 2.80 eV, where ε is −3.3 + 15i across c and 1.9 + 13i along c."]}, "run_times": {"this_property": ["r²SCAN single point with independent-particle optics (10 atoms, 294 k-points, 147-point k-mesh for the optics, 140 bands, k·p interpolation between the k-points): 91 s on 4 vCPUs (AMD EPYC)."]}}